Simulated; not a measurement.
{"material": "amorphous Sb₄₀Ga₂₄Te₂₆Se₁₀", "family": "selector and phase-change alloys", "design": {"base": "Sb", "second": "Se", "second_percent": 10, "third": "Te", "third_percent": 26, "fourth": "Ga", "fourth_percent": 24}, "nominal_atomic_percent": {"Ga": 24.0, "Sb": 40.0, "Se": 10.0, "Te": 26.0}, "method": "One cell of this glass, which learned potentials quenched from the melt and DFT then relaxed. One cell's values scatter about the glass's. The melts were cooled under a load, which was chosen to bring six trial glasses near their measured densities. So fast a quench leaves more disorder than a real glass has, and the composition may really crystallise or unmix. VASP then calculated the cells in r²SCAN+rVV10 at one k-point, without spin. A cell counts as relaxed if no force is over 0.15 eV/Å. A learned potential proposes how the ions follow a strain or a field, and directions in which it slides are pinned. That can leave one cell's modulus a fifth too high. The moduli are Voigt's averages, an upper bound. Neighbours are counted within 0.4 Å of the sum of their covalent radii but not across four-membered rings, and their means are over the atoms. The mean bond length averages each kind of bond's median. The formation energy is from the elements' crystals and molecules, whose runs had their own cutoff and k-meshes, with no correction. The electrons' responses are plain r²SCAN's. The spectrum is of independent electrons on a finer mesh, with the empty bands raised by HSE06's shift. Tauc's line is fitted where α is 100,000 to 400,000 per cm. The index is at 1550 nm, from that spectrum alone. The index leaves out the defects' absorption, below the Tauc gap or under 0.25 eV in r²SCAN. A nearly gapless cell's index can be a fifth from the others'.", "check_against_measurements": {"summary": "Against measurements on chalcogenide films and glasses, this method's mean error, and its root-mean-square error in a change, were: density 3% low and 4% (32 cases, and 1 with no value); Young's modulus 14% low and 20% (32 cases); index 7% high and 11% (18 cases); dielectric constant κ 4% high and 24% (8 cases, and 2 with no value); Tauc gap 22% low and 29% (27 cases). Over amorphous materials of all sorts, they were 1% high and 2% for 50 bond lengths, and 1% high and 13% for 53 coordination numbers. Between like materials the Tauc gap did no better than predicting no change. There were too few cases to judge dielectric constant κ. No formation energy or thermal conductivity was compared.", "properties": {"density": {"bar": "met", "least_change_taken_as_resolved": "10%"}, "Young's modulus": {"bar": "missed, with an error in a change of 20%, against a bar of 13% and 44% for predicting no change", "least_change_taken_as_resolved": "22%"}, "refractive index": {"bar": "missed, with an error in a change of 11%, against a bar of 3.5% and 22% for predicting no change", "least_change_taken_as_resolved": "13%"}, "mean bond length": {"bar": "missed, with an error in a change of 2.7% among films, against a bar of 2% and 22% for predicting no change", "least_change_taken_as_resolved": "4%"}, "mean coordination number": {"bar": "missed, with an error in a change of 13% (15% among films), against a bar of 10% and 69% for predicting no change", "least_change_taken_as_resolved": "17%"}}, "failed": {"Tauc gap, between like materials": "an error in a change of 29%, against a bar of 9% and 24% for predicting no change"}}, "atoms_in_the_cell": {"Ga": 24, "Sb": 40, "Se": 10, "Te": 26}, "density_g_per_cm3": 5.66, "youngs_modulus_gpa": 35.452, "mean_coordination": 3.18, "mean_bond_length_angstrom": 2.722, "formation_energy_ev_per_atom": -0.145, "static_dielectric_constant": 24.956, "refractive_index": 4.406, "tauc_gap_ev": 0.685, "bulk_modulus_gpa": 24.577, "shear_modulus_gpa": 14.073, "electronic_dielectric_constant": 15.912, "hse06_gap_between_levels_at_gamma_ev": 0.966, "failures": [], "structure_from_the_learned_potential": {"cubic_cell_side_angstrom": 14.483, "positions_angstrom": {"Ga": [[3.002, 0.329, 7.814], [13.312, 11.384, 2.202], [13.309, 3.397, 14.337], [6.012, 8.799, 12.315], [11.208, 1.888, 8.186], [11.263, 8.562, 0.377], [0.229, 6.478, 1.764], [7.264, 4.264, 5.5], [3.164, 6.73, 10.951], [4.682, 0.009, 4.368], [13.416, 5.238, 8.347], [8.564, 13.995, 10.614], [9.464, 9.826, 4.797], [4.5, 6.262, 3.418], [10.098, 2.909, 12.109], [3.382, 13.304, 1.035], [13.02, 0.469, 11.907], [2.654, 4.173, 0.042], [5.612, 11.743, 8.934], [11.759, 6.913, 11.244], [12.528, 9.059, 7.775], [1.074, 12.794, 4.24], [8.911, 5.747, 0.102], [8.942, 9.911, 2.387]], "Sb": [[2.813, 7.784, 4.753], [2.412, 11.086, 11.785], [3.732, 2.816, 12.491], [6.37, 3.904, 12.219], [10.836, 10.531, 11.088], [4.465, 5.962, 0.799], [10.772, 3.389, 3.739], [1.13, 14.195, 14.475], [8.146, 12.096, 5.587], [5.712, 14.335, 12.882], [7.829, 10.67, 8.038], [4.681, 2.369, 8.199], [11.827, 13.042, 13.272], [11.103, 4.473, 1.108], [1.976, 13.548, 9.954], [6.736, 4.26, 0.547], [2.326, 8.235, 8.916], [4.446, 9.814, 10.257], [3.879, 6.599, 7.153], [5.765, 11.96, 4.012], [6.729, 7.44, 7.499], [8.419, 13.407, 13.202], [13.829, 9.439, 3.907], [8.427, 1.774, 3.027], [3.098, 3.882, 6.322], [11.279, 0.414, 0.912], [5.261, 9.346, 5.263], [4.548, 11.862, 13.637], [4.665, 8.75, 0.141], [9.014, 1.668, 14.186], [14.281, 1.666, 1.641], [1.109, 0.944, 11.922], [8.78, 5.663, 3.842], [14.124, 12.971, 8.309], [14.233, 11.742, 14.171], [13.678, 2.216, 5.354], [9.598, 13.586, 2.927], [7.427, 12.031, 1.622], [2.355, 2.889, 2.333], [6.171, 0.449, 6.558]], "Se": [[11.054, 10.807, 1.241], [8.881, 8.176, 0.363], [2.633, 11.806, 2.694], [13.392, 13.432, 3.437], [12.503, 8.616, 12.845], [5.099, 4.056, 4.38], [8.204, 1.99, 5.704], [13.8, 5.981, 10.589], [12.527, 2.869, 12.052], [12.398, 0.104, 9.608]], "Te": [[1.031, 10.725, 5.826], [11.675, 0.384, 6.118], [7.24, 4.746, 8.037], [6.557, 8.035, 3.192], [11.713, 10.715, 5.884], [5.85, 6.467, 11.034], [12.128, 6.923, 2.301], [2.33, 8.276, 13.013], [9.068, 1.963, 9.83], [5.931, 14.115, 10.062], [7.929, 10.539, 11.893], [3.933, 12.376, 7.045], [0.867, 4.911, 3.736], [0.417, 5.454, 13.843], [4.936, 0.781, 1.809], [0.391, 3.031, 7.84], [1.401, 8.742, 1.914], [2.433, 4.275, 10.522], [10.45, 8.263, 9.312], [11.042, 4.446, 7.761], [14.055, 7.212, 6.766], [2.063, 0.607, 5.205], [9.57, 5.525, 11.956], [9.335, 7.43, 5.99], [9.87, 12.409, 8.937], [13.702, 10.545, 9.719]]}}, "structure_relaxed_by_dft": {"cubic_cell_side_angstrom": 14.62, "positions_angstrom": {"Ga": [[2.857, 0.407, 7.883], [13.45, 11.442, 2.229], [13.462, 3.479, 14.52], [6.086, 8.98, 12.361], [11.263, 1.717, 8.355], [11.36, 8.644, 0.36], [0.301, 6.523, 1.799], [7.266, 4.167, 5.529], [3.219, 6.939, 10.932], [4.836, 14.222, 3.941], [13.61, 5.248, 8.582], [8.602, 14.09, 10.7], [9.539, 9.679, 4.843], [4.57, 6.281, 3.356], [10.243, 2.972, 12.257], [3.323, 13.607, 0.971], [13.122, 0.468, 12.1], [2.719, 4.129, 0.014], [5.575, 11.987, 8.851], [11.846, 7.016, 11.396], [12.764, 9.068, 7.866], [0.829, 13.132, 4.48], [9.033, 5.811, 0.069], [9.138, 9.872, 2.427]], "Sb": [[2.679, 7.695, 4.569], [2.361, 11.224, 11.912], [3.761, 2.877, 12.479], [6.425, 3.96, 12.219], [10.979, 10.673, 11.147], [4.558, 5.967, 0.729], [10.721, 3.386, 3.676], [1.025, 14.425, 0.003], [8.409, 11.999, 5.631], [5.68, 14.444, 13.015], [7.8, 10.771, 8.127], [4.676, 2.339, 8.157], [11.918, 13.121, 13.421], [11.245, 4.597, 1.121], [1.944, 13.748, 10.086], [6.847, 4.298, 0.409], [2.698, 8.457, 8.793], [4.511, 10.11, 10.366], [4.57, 7.006, 7.141], [6.134, 11.875, 3.99], [7.277, 7.255, 8.198], [8.447, 13.612, 13.306], [13.88, 9.545, 4.051], [8.387, 1.776, 2.928], [3.277, 4.335, 6.576], [11.347, 0.407, 0.918], [4.966, 9.436, 5.245], [4.449, 11.963, 13.83], [4.749, 8.831, 0.07], [9.092, 1.698, 14.288], [14.394, 1.765, 1.751], [1.072, 1.001, 12.048], [8.737, 5.625, 3.859], [14.221, 13.15, 8.415], [14.371, 11.893, 14.319], [13.515, 2.526, 5.877], [9.652, 13.729, 2.898], [7.644, 11.964, 1.562], [2.399, 2.852, 2.35], [5.889, 0.352, 6.395]], "Se": [[11.202, 10.859, 1.289], [8.975, 8.237, 0.342], [2.893, 12.69, 3.171], [13.38, 13.53, 3.386], [12.607, 8.712, 12.973], [5.004, 4.082, 4.495], [8.117, 1.859, 5.621], [13.89, 6.088, 10.78], [12.661, 2.898, 12.221], [12.486, 0.043, 9.786]], "Te": [[1.011, 10.886, 5.822], [11.689, 0.34, 6.221], [7.444, 4.498, 8.109], [6.568, 8.056, 3.393], [11.841, 10.628, 5.913], [5.905, 6.605, 11.115], [12.288, 6.99, 2.294], [2.407, 8.388, 13.102], [9.207, 1.946, 10.0], [5.994, 14.283, 10.071], [8.063, 10.65, 11.952], [3.823, 12.583, 7.006], [0.823, 4.819, 3.707], [0.495, 5.5, 14.01], [5.157, 0.797, 1.529], [0.43, 3.063, 8.234], [1.633, 8.782, 2.111], [2.493, 4.471, 10.555], [10.627, 8.364, 9.386], [11.409, 4.227, 7.547], [14.273, 7.162, 6.937], [1.402, 0.8, 5.64], [9.665, 5.603, 12.046], [9.462, 7.293, 6.057], [9.908, 12.483, 8.985], [13.837, 10.668, 9.772]]}}, "run_times": ["melt and quench on a learned NEP in LAMMPS, and an anneal on PET-MAD-S 1.6, 6 runs (100 atoms): 710 to 932 s each on 4 vCPUs (AMD EPYC, Intel Xeon).", "r²SCAN+rVV10 relaxation in VASP, 6 runs (100 atoms): 449 to 1,114 s each on 16 vCPUs (AMD EPYC, Intel Xeon).", "r²SCAN response to a field in VASP, 3 runs (100 atoms): 1,401 to 3,327 s each on 16 vCPUs (AMD EPYC, Intel Xeon).", "r²SCAN+rVV10 force constants in VASP, 3 runs (100 atoms): 437 to 841 s each on 16 vCPUs (AMD EPYC, Intel Xeon).", "r²SCAN+rVV10 elastic constants in VASP, 6 runs (100 atoms): 735 to 1,128 s each on 16 vCPUs (AMD EPYC, Intel Xeon).", "HSE06 levels in VASP, 4 runs (100 atoms): 144 to 296 s each on 16 vCPUs (AMD EPYC, Intel Xeon).", "r²SCAN optical spectrum in VASP, 4 runs (100 atoms): 502 to 745 s each on 16 vCPUs (AMD EPYC).", "r²SCAN response to a field in VASP, with no result: 6,559 s on 16 vCPUs (AMD EPYC)."]}